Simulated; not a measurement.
{"formula": "Mg4Zn2Ga5", "space_group": "P2/m", "property": "electric field gradients and quadrupole couplings", "method": {"name": "r²SCAN", "program": "dft", "known_error": "In our tests on 74 crystals, 83 quadrupole couplings of various elements lay typically 10% from the measured ones, and within 25% four times in five, though small ones can be far off."}, "notes": ["The gradients are for atoms at rest. Vzz is the tensor's principal value of largest size. A coupling is the size of eQVzz/h, for the isotope's tabulated quadrupole moment Q (Stone, IAEA, INDC(NDS)-0833, 2021). A site's number counts its element's sites in the structure's order."], "caution": "Some of these results are doubtful; see the notes after them.", "values": {"sites": {"Mg1": {"Vzz_1e21_V_per_m2": 0.38, "asymmetry": 0.39, "isotope": "25Mg", "quadrupole_coupling_size_MHz": 1.83, "highest_NQR_line_MHz": 0.534}, "Mg2": {"Vzz_1e21_V_per_m2": 0.14, "asymmetry": 0.97, "isotope": "25Mg", "quadrupole_coupling_size_MHz": 0.669, "highest_NQR_line_MHz": 0.178}, "Zn": {"Vzz_1e21_V_per_m2": 4.72, "asymmetry": 0.31, "isotope": "67Zn", "quadrupole_coupling_size_MHz": 13.9, "highest_NQR_line_MHz": 4.11}, "Ga1": {"Vzz_1e21_V_per_m2": -3.81, "asymmetry": 0.42, "Vzz_axis": "at 44° to its shortest bond (to Ga)", "isotope": "69Ga", "quadrupole_coupling_size_MHz": 15.7, "highest_NQR_line_MHz": 8.1}, "Ga2": {"Vzz_1e21_V_per_m2": 3.48, "asymmetry": 0.61, "Vzz_axis": "along b", "isotope": "69Ga", "quadrupole_coupling_size_MHz": 14.4, "highest_NQR_line_MHz": 7.62}, "Ga3": {"Vzz_1e21_V_per_m2": -3.97, "asymmetry": 0.78, "Vzz_axis": "at 21° to its shortest bond (to Zn)", "isotope": "69Ga", "quadrupole_coupling_size_MHz": 16.4, "highest_NQR_line_MHz": 9.0}}}, "structure": {"cell": {"a": 7.017, "b": 3.05, "c": 9.142, "beta": 93.31}, "sites": [["Mg", "2m", 0.2149, 0, 0.5592], ["Mg", "2m", 0.3302, 0, 0.1077], ["Zn", "2n", 0.4409, 0.5, 0.3672], ["Ga", "1b", 0, 0.5, 0], ["Ga", "2n", 0.0714, 0.5, 0.2953], ["Ga", "2n", 0.3107, 0.5, 0.8331]], "relaxed_in": "r²SCAN", "starting_structure": "a calculated one from the Alexandria database"}, "ground_state": {"method": "r²SCAN", "program": "dft", "energy_above_hull_meV_per_atom": 63, "magnetic_order": "none"}, "notes_on_the_results": {"notes": ["At Ga1, a coarser mesh of k-points changes the gradient by 8%.", "At Ga3, a coarser mesh of k-points changes the gradient by 10%.", "By Löwdin's projections, Ga1's p orbital along the axis of Vzz holds 0.92 electrons, and the two across it 0.70 each on average; Ga2's p orbital along the axis of Vzz holds 0.80 electrons, and the two across it 0.99 each on average; Ga3's p orbital along the axis of Vzz holds 1.06 electrons, and the two across it 0.85 each on average. These counts move charge from anions to cations, so they compare only between sites with like neighbours, and to about 0.03 electron. In our tests such counts followed large changes of a gradient, but not always those of about 10%.", "At Mg1, Mg2 and Zn, a coarser mesh of k-points may change the gradient by up to a quarter, or by 0.04 × 10²¹ V/m² where it is small.", "Where the asymmetry is near 1, Vzz's sign and axis say little."]}, "run_times": {"this_property": ["r²SCAN single point with electric field gradients, 2 runs (11 atoms): 11 s (440 k-points) and 19 s (980 k-points) on 16 vCPUs (AMD EPYC).", "r²SCAN single point (11 atoms, 440 k-points): 15 s on 16 vCPUs (AMD EPYC).", "Together these used 12 vCPU-minutes."]}}